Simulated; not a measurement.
{"formula": "SrV3O8", "space_group": "C2/m", "property": "magnetic ground state among collinear orders", "method": {"name": "r²SCAN+U (U = 1 eV on V)", "program": "dft", "known_error": "On oxides and halides with a U in our tests, it told rightly whether a magnet has a net moment or is an antiferromagnet in 158 of 184, missed measured ordered moments by 0.3 μB on average, and gave an order to 10 of 11 that really have none. Its competing phases and elements may have used one too. Put on one zero, their energies agreed within 0.13 meV per atom in nine of ten, but about one magnetic run in fifty ended in another state."}, "notes": ["The moments are spins alone, and a site's is that within a sphere whose radius is about 0.4 of its atom's shortest bond.", "A label such as V1 counts that element's sites, in the structure's order.", "A U can give moments to a compound with one d electron that really has none, as it does the metal SrVO₃, and VO₂, whose ions really pair."], "caution": "Some of these results are doubtful; see the notes after them.", "structure": {"cell": {"a": 8.429, "b": 5.587, "c": 7.197, "beta": 93.03}, "sites": [["Sr", "2a", 0, 0, 0], ["V", "2c", 0, 0, 0.5], ["V", "4i", 0.3689, 0, 0.7169], ["O", "4i", 0.2158, 0, 0.5473], ["O", "4i", 0.3, 0, 0.927], ["O", "8j", -0.0198, 0.2412, 0.697]], "relaxed_in": "r²SCAN+U (U = 1 eV on V)", "starting_structure": "a calculated one from the Open Quantum Materials Database"}, "values": {"magnetic_order": "ferromagnetic", "kind_of_order_is_decided_in_this_method": false, "net_moment_μB_per_formula_unit": 1.0, "magnetisation_T": 0.069, "site_moments_μB": {"V1": 0.77, "O1": -0.04}, "list_of_orders": [{"order": "spins opposed in all of the V1–V1 pairs at 5.06 Å and none at 7.20 Å", "energy_meV_per_magnetic_atom": -0.1}, {"order": "spins opposed in all of the V1–V1 pairs at 5.06 Å and all at 7.20 Å", "energy_meV_per_magnetic_atom": -0.1}, {"order": "parallel spins", "energy_meV_per_magnetic_atom": 0}, {"order": "spins opposed in none of the V1–V1 pairs at 5.06 Å and all at 7.20 Å", "energy_meV_per_magnetic_atom": 0.0}]}, "ground_state": {"method": "r²SCAN+U", "program": "dft", "energy_above_hull_meV_per_atom": 10}, "notes_on_the_results": {"notes": ["By their coarse meshes of k-points, the list's energies can be several meV off.", "The lowest orders that were compared lie within 1 meV per magnetic atom of each other, so in this method the crystal would order only below about 10 K, if at all, unless other pairs of spins couple more strongly.", "The magnetic order is undecided, since the lowest states are too close to rank with confidence. One of them has opposed spins and no net moment, and the values are for another.", "No state is clearly lower than this one, of those found from seven collinear starts. The list's distances and energies, per magnetic atom, are from rougher runs with fewer k-points, on the structure relaxed from parallel spins. With the full k-points, and relaxed only where that promised a gain, the best other state lies 0.1 meV per magnetic atom lower. That is so slight that parallel spins are shown by convention. The gap depends on the order: in r²SCAN+U and on the same k-points, another state, with opposed spins and no net moment, has a gap that is 0.17 eV wider. The list leaves out further states, from +0.6 up. The atoms that count as magnetic here are 1/3 of the V.", "The electrons with a U may settle in several states, and this is the lowest that a search found in this cell. A run that starts from free atoms' orbitals, with high parallel spins, ends instead in another insulating state. Before DFT's relaxation, which may have begun from a structure that a learned potential had relaxed, that lies 18 meV per atom above the lowest state that a search of the orbitals finds."]}}